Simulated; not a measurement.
{"formula": "CsNa2BO3", "space_group": "Pmmn", "property": "band gap", "method": {"name": "HSE06, without phonons or spin–orbit coupling, but for the values that name the coupling", "program": "dft"}, "notes": ["Coordinates of k are in the reciprocal axes of the conventional cell."], "values": {"band_gap_eV": 5.2, "gap_type": "indirect", "valence_top_at": "zone-boundary point k = (0, 0, 0.5)", "conduction_bottom_at": "Γ", "least_direct_gap_eV": 5.27, "least_direct_gap_at": "Γ", "band_gap_with_spin_orbit_eV": 5.2}, "structure": {"origin_choice": 2, "cell": {"a": 5.791, "b": 6.227, "c": 5.576}, "sites": [["Cs", "2a", 0.25, 0.25, 0.13], ["Na", "4e", 0.25, 0.5184, 0.6398], ["B", "2b", 0.25, 0.75, 0.2194], ["O", "2b", 0.25, 0.75, 0.9719], ["O", "4f", 0.544, 0.25, 0.6497]], "relaxed_in": "r²SCAN", "starting_structure": "a measured one from the Crystallography Open Database"}, "ground_state": {"method": "r²SCAN", "program": "dft", "energy_above_hull_meV_per_atom": 0, "band_gap_eV": 4.26, "magnetic_order": "none"}, "notes_on_the_results": {"notes": ["Spin–orbit coupling doesn't change the gap in r²SCAN on this structure, and so is taken not to change HSE06's."], "on_the_method": {"known_error": "In our tests on crystals other than halides to which it gave 4 to 6 eV, HSE06 missed 14 measured band gaps by 0.4 eV on average, nearly always too narrow, and 28 edges of absorption by as much, either way."}}, "run_times": {"this_property": ["HSE06 single point with band energies (14 atoms, 36 k-points, bands at 6 k-points): 14 s on 16 vCPUs (AMD EPYC).", "r²SCAN+SOC single point with band energies (14 atoms, 54 k-points, with a search for the band edges over many further k-points): 10 s on 16 vCPUs (AMD EPYC).", "Together these used 6.4 vCPU-minutes.", "Of these, the runs added for a study of the band edges with spin–orbit coupling (methods run: r²SCAN+SOC) used 2.7 vCPU-minutes.", "A calculation may also rest on runs that weren't added for it."]}}